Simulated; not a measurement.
{"formula": "BaAu2F12", "space_group": "P-4m2", "property": "refractive index and optical absorption", "method": {"name": "r²SCAN+rVV10 by independent particles, moved to HSE06's gap, without excitons, local fields, phonons or spin–orbit coupling", "program": "dft", "known_error": "In our tests on 54 crystals with direct gaps over 1.2 eV, it missed the refractive index measured below the gap by 3% on average, while Abbe numbers were about a quarter too high, and absorption near the edge was often only half the measured."}, "notes": ["Local fields would lower the index and the absorption most for light polarised perpendicular to its layers. In our tests on four layered semiconductors, that index less the one within the layers was 0.2 to 0.6 too high, so a large birefringence may be half the real one, and a small one many times too small or of the wrong sign. If p, d or f levels of Au form a band edge, spin–orbit coupling mixes them, which can brighten a weak or forbidden transition, though not one that parity forbids, and can shrink the spread between polarisations.", "If this gap lies between the filled and the empty d levels of Au, excitations within that shell can absorb light far below it.", "The onsets share the error of HSE06's gap. In our one test on a compound with trivalent Cu, Ag or Au, the mixed-valent AgO, HSE06's gap was a few tenths of an eV narrower than the measured one, though it often overstates other metals' gaps between d levels.", "The remaining notes are on the crystal's structure and ground state.", "In our tests on compounds of Rh, Ir, Pd, Pt or Au with oxygen or a halogen, the gap in r²SCAN+rVV10 was typically 30 to 50% narrower than HSE06's, which may itself be too wide."], "caution": "Some of these results are doubtful; see the notes after them.", "values": {"refractive_index_at_long_wavelengths": 1.69, "electronic_permittivity": 2.86, "refractive_index_at_589_nm": 1.73, "birefringence_at_long_wavelengths": 0.001, "birefringence_at_589_nm": 0.002, "abbe_number": 24, "onset_of_direct_absorption_at_1_per_μm_eV": 4.13, "onset_above_band_gap_eV": 0.14, "onset_of_direct_absorption_at_10_per_μm_eV": 4.35, "direct_absorption_at_589_nm_per_μm": 0, "efficiency_of_an_ideal_solar_cell_0.5_μm_thick_by_direct_absorption_percent": 0.0}, "structure": {"cell": {"a": 6.223, "c": 6.505}, "sites": [["Ba", "1a", 0, 0, 0], ["Au", "2g", 0, 0.5, 0.2818], ["F", "2g", 0, 0.5, 0.5722], ["F", "2g", 0, 0.5, 0.9858], ["F", "8l", 0.2075, 0.2735, 0.2735]], "relaxed_in": "r²SCAN+rVV10", "starting_structure": "a guess, made by putting other elements into another crystal's structure, and relaxing or resizing it with learned potentials"}, "ground_state": {"method": "r²SCAN+rVV10", "program": "dft", "energy_above_hull_meV_per_atom": 20, "magnetic_order": "none"}, "notes_on_the_results": {"notes": ["Every transition is moved up by 1.60 eV, which makes the least direct gap 4.00 eV, as in HSE06. That is also its band gap, to within 0.02 eV.", "The transition across r²SCAN+rVV10's least direct gap, at Γ, is forbidden or nearly so: its Kane energy 2|p|²/m is under 0.01 eV. The first transition at that point whose mean Kane energy is 1 eV or more lies 1.99 eV higher.", "Some polarisation reaches 1 per μm at 4.09 eV, and at 4.40 eV all of them do, a spread of 0.30 eV. By axis, it is first reached at 4.09 eV across c and 4.40 eV along c.", "Up to 11 eV, the mean ε₂, smoothed by 0.1 eV, has peaks of 1.1 at 4.5 eV, 4.8 at 6.1 eV and 9.1 at 7.5 eV.", "Spin–orbit coupling, which is left out, narrows the least direct gap by 0.08 eV, and may move the onsets by as much.", "In hindsight, the test on AgO probably shows no error of HSE06's.", "The remaining notes are on the crystal's structure and ground state.", "The crystal lies 20 meV per atom above another structure of this formula, one built by analogy with a form of BaSb₂F₁₂, in space group P1."]}, "run_times": {"this_property": ["HSE06 single point with band energies (15 atoms, 54 k-points, bands at 7 k-points): 50 s on 16 vCPUs (AMD EPYC).", "r²SCAN+rVV10 single point with independent-particle optics, 2 runs (15 atoms, 5×5×5 k-mesh): 22 s (1 k-point for the optics, 28 empty bands) and 3.6 min (57 empty bands, k·p interpolation between the k-points) on 4 vCPUs (AMD EPYC).", "Together these used 29 vCPU-minutes."]}}